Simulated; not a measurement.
{"formula": "IrSiS", "space_group": "P2_1/c", "property": "dielectric response", "method": {"name": "r²SCAN perturbation theory, at 0 K", "program": "dft", "known_error": "In our tests against measurements, in r²SCAN, electronic permittivities over 5, in transition metals' compounds, were typically 16% too high (12 crystals), and static ones under 20 in those compounds were 13% off (10, mostly measured at room temperature)."}, "notes": ["In our tests on crystals that have gaps under 1.5 eV and no Pb or Bi, the electronic permittivity was up to 40% off.", "The indices and the reflectance, at normal incidence, hold well below the gap and above the vibrations, and the polarisability is by Clausius and Mossotti's relation. A single permittivity is a mean over directions, and the single index and the reflectance follow from the mean electronic permittivity. The principal indices are listed lowest first, and the birefringence is their spread.", "Tensors have x along a and y in the plane of a and b, and a Born tensor is that of the atom at its site's listed position, with a row for each direction of the field.", "The listed frequencies are harmonic, at Γ and transverse, with each degenerate set given once. Stability away from Γ wasn't calculated.", "The values leave out spin–orbit coupling.", "The remaining notes are on the crystal's structure and ground state.", "The gap in r²SCAN is typically 20 to 30% too narrow, by our tests."], "caution": "Some of these results are doubtful; see the notes after them.", "values": {"static_permittivity": 16.5, "electronic_permittivity": 13.2, "ionic_permittivity": 3.39, "refractive_index": 3.63, "principal_refractive_indices": [3.544, 3.597, 3.739], "birefringence": 0.194, "reflectance_below_the_gap": 0.322, "electronic_polarisability_Å3_per_formula_unit": 9.16, "static_permittivity_tensor": [[16.2, 0, -0.3], [0, 17.2, 0], [-0.3, 0, 16.2]], "electronic_permittivity_tensor": [[12.6, 0, 0.1], [0, 14.0, 0], [0.1, 0, 12.9]], "born_charges_e": [{"site": "Ir", "mean": -3.0, "tensor": [[-3.12, -0.34, -0.18], [-0.53, -2.71, 0.4], [0.1, 0.01, -3.17]]}, {"site": "Si", "mean": 3.33, "tensor": [[3.5, -0.3, -0.27], [-0.04, 3.17, 0.05], [-0.16, -0.08, 3.31]]}, {"site": "S", "mean": -0.33, "tensor": [[-0.39, 0.16, 0.45], [0.28, -0.46, -0.02], [0.05, -0.17, -0.14]]}], "infrared_active_frequencies_cm-1": [128, 145, 160, 269, 275, 289, 301, 310, 312, 358, 376, 398, 402, 469, 473], "permittivity_that_each_adds": [0.01, 0.12, 0.02, 0.21, 0.24, 0.13, 0.16, 0.0, 0.28, 0.04, 0.95, 0.28, 0.29, 0.41, 0.25], "other_optical_frequencies_cm-1": [119, 123, 141, 145, 188, 194, 270, 280, 301, 310, 326, 334, 335, 353, 391, 431, 462, 526], "highest_polar_longitudinal_frequency_cm-1": 497}, "structure": {"cell": {"a": 5.861, "b": 5.896, "c": 5.954, "beta": 111.6}, "sites": [["Ir", "4e", 0.2283, 0.005, 0.2079], ["Si", "4e", 0.1606, 0.1304, 0.8164], ["S", "4e", 0.3392, 0.6126, 0.1355]], "relaxed_in": "r²SCAN", "starting_structure": "a guess, made by putting other elements into another crystal's structure, and relaxing or resizing it with learned potentials"}, "ground_state": {"method": "r²SCAN", "program": "dft", "energy_above_hull_meV_per_atom": 0, "magnetic_order": "none"}, "notes_on_the_results": {"notes": ["The k-mesh may be coarse for the vibrations. It wasn't refined further, since a small error in their forces would change the static permittivity by under 4%.", "The least direct gap is only 1.46 eV in r²SCAN, whose gaps are usually too narrow, so the electronic permittivity and the figures that grow with it may be too large. In our tests r²SCAN's ε∞ was 7% above measurement in GaAs, but 29% in Cu₂O, whose band edge has d states.", "Of the 3.39 that the ions add to the mean permittivity, 0.95 comes from the vibration at 376 cm⁻¹ (kinetic energy 88% Si), 0.41 from that at 469 cm⁻¹ (91% Si) and 0.29 from that at 402 cm⁻¹ (55% Si and 44% S). The lowest vibration that adds 0.1 or more is at 145 cm⁻¹ (93% Ir), and adds 0.12. The polar vibrations' mean frequency, weighted by what each adds and taken over inverse squares, is 323 cm⁻¹.", "The lowest optical vibration's kinetic energy is 86% Ir, and the highest one's 92% Si.", "The structure's symmetry forbids piezoelectricity."]}, "run_times": {"this_property": ["r²SCAN DFPT Γ-point phonons, permittivity and Born charges with their ground state (12 atoms, 128 k-points, further k-points of its own for the field's response): 1.7 min on 16 vCPUs (AMD EPYC)."]}}